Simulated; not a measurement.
{"defect": "a dangling bond on N, backed by two Si", "passivant": "H", "place": "6.0 Å into the amorphous Si₃N₄ from interface 2, Si₃N₄ under SiO₂", "stack": "SiO₂ on Si₃N₄", "series": ["one dangling bond's passivants (at H75, a dangling bond on N, backed by two Si) in a stack of SiO₂ on Si₃N₄, by the passivant", "H on the dangling bonds in a stack of SiO₂ on Si₃N₄"], "model": "The clean cell has 264 atoms and is 11.3 × 11.3 Å in the plane. It repeats 14 Å of amorphous Si₃N₄ and 12 Å of amorphous SiO₂, with no vacuum. The two glasses are one small, fully bonded network, of about 2.8 g/cm³ in the nitride and 2.3 in the oxide. 7% of the nitride's atoms are H, which its band edges and permittivity leave out. The cell is one of 48 networks that were annealed by switching bonds under a model of springs, with 11 H atoms on chosen sorts of site. The learned potential PET-MAD relaxed the lowest, and r²SCAN chose among eight for a low energy, a clean gap and a usual density. The cell was aged until 47 anneals and pushes with PET-MAD proposed nothing that r²SCAN put 0.01 eV lower. r²SCAN then relaxed its atoms and its period. A real interface has many local structures, and this is only one.", "method": "Plane-wave PAW DFT in our DFT code, with waves that fade out about a cutoff of 510 eV and end at 561, the one k-point (¼, ¼, ¼) and 0.01 eV of Gaussian smearing. The meta-GGA r²SCAN and the screened hybrid HSE06 each relaxed all the atoms, at a fixed lattice. The learned potential PET-MAD, which knows no charge, relaxed 11 starts of the bare defect and 14 with the passivant, and proposed their forms. Rough neutral single points, and then the relaxed states' orbitals, suggested which charges could be stable with the Fermi level between about -0.3 and 4.7 eV on HSE06's scale below. No charge past ±4 was tried, nor past ±2 in a cell that differs from the clean one only by an O atom or an added H. r²SCAN relaxed the likeliest forms, and any that were built by rule, with the charge +3, +2, +1, 0 or −1 when bare and 0 with the passivant. In each charge that the passivated one held, it also relaxed any new form among the lowest two that another learned potential found from those forms and 32 or more distortions. HSE06 relaxed the lowest of them, and further starts. Each charge's lowest state was then solved again with a free spin and a search for lower electronic states. A charge counts only if it stays at the defect, and its periodic images are removed by this study's own solution of Komsa and Pasquarello's model for layered dielectrics. The single points are only of the charges that HSE06 holds. So small a cell can't show a shallow level. A layer's band edges are calculated apart, in the same functional on a k-mesh, and lined up by the potential at its inner atoms. They are the bulk material's, and lack a thin layer's confinement, though a monolayer's are those of the lone sheet. A crystal's have r²SCAN's shift from spin–orbit coupling, which nothing else has, and a glass's lie in the tails of its bands. No energy has vibrations or temperature.", "known_errors": "Against 10 measured activation energies of H₂'s reaction with dangling bonds and of the H's loss, with zero-point terms, HSE06 was 0.35 eV off on average (16% of their size). That missed our marks, but beat predicting no change between like cases. The others' mean misses were: HISS 0.36 eV (17%), r²SCAN 0.39 eV (18%). At the Si and Ge of a channel, its barriers counted from H₂ in the gas were on average 0.33 eV too low (21%), and its energies to free an H atom 0.48 eV too high (18%). Some of the measured barriers count from H₂ dissolved in the oxide, which could move that first error by 0.1 eV (6%) either way. Those are all in Si, SiGe, SiC or SiO₂, and no other material's, passivant's or step's energy was checked. r²SCAN's anharmonic X–H stretches were on average 2.6% from 12 measured ones, some of them on free surfaces. That failed our check, as it did no better between like cases than predicting no change. Against 10 measured levels of dangling bonds at Si and SiC under SiO₂, HSE06 was 0.58 eV off on average (28% of the gap). That failed our check, as it did no better between like cases than predicting no change. On Si its +1/0 levels were on average 0.31 eV too low (28%), and its 0/−1 levels 0.13 eV too high (12%). On SiC those of a C adatom over a second-layer C, which may not be the measured centre, were 2.01 eV too high (62%). Against 46 measured levels of main-group defects in bulk crystals, placed in the middle of such stacks' channels, HSE06 gave a value for 43, and was 0.13 eV off on average (7% of the gap). That missed our marks, but beat predicting no change between like cases. Against 24 measured levels of transition metals placed likewise, HSE06 was 0.18 eV off on average (13% of the gap). That passed our check. Against 9 measured levels in insulators, which are less surely assigned, HSE06 gave a value for 7, and was 0.54 eV off on average (8% of the insulator's calculated gap), mostly too low. That missed our marks, but beat predicting no change between like cases. Against 36 measured valence offsets at insulators, HSE06 was 0.73 eV off on average (36% of their size), mostly too low. That missed our marks, but beat predicting no change between like cases. HSE06's isotropic hyperfine couplings were a median of 22% from 9 measured ones. That missed our marks, but beat predicting no change between like cases. This stack's HSE06 barrier for holes from amorphous Si₃N₄ into amorphous SiO₂, as a mean over its interfaces, is 0.28 eV (11%) under one laboratory's measurement. At the nitride's K centre (a dangling bond on Si with three N behind it), HSE06 had the neutral's spin on that Si, as measured, at 6 of 6 sites, and the measured negative U at 2 of 6 sites (with no value at 1). The mean of its two levels was 1.22 eV too low (27% of the gap). This is no independent check. A 4×4 k-mesh moved r²SCAN's formation energies of seven defects by up to 0.03 eV (about 1%) in a stack on Si that is 12 Å wide, and a Si vacancy's by 0.18 eV (about 5%) in one of 11 Å. The search for forms had one round unless the method says two, and it can miss a lower one, above all in a glass. After one round, a harder search put some charge over 0.1 eV lower in r²SCAN in 18 of 70 random defects, by 0.55 eV on average (19% of those formation energies) and up to 1.3. After two, a third round did so in 8 of 50 others, by 0.47 eV on average (23% of those formation energies) and up to 1.0. A state with fewer than two unpaired electrons had our DFT code's light search for lower electronic states, and its standard one lowered none of 180 such states. In 139 defects, VASP's r²SCAN levels on the same structures differed by 0.02 eV on average (0.8% of the first layer's HSE06 gap). In 73 cases drawn at random, a wider search from another seed found a passivated form over 0.1 eV lower in r²SCAN for 21, by up to 3.44 eV (74% of its binding energy). In 69 cases, VASP's r²SCAN binding energy on the same structures differed by 0.03 eV on average (0.5%).", "notes": ["The passivated site is the clean stack's own, which was built round this H.", "In each charge the search preferred forms in which the passivant stays as a cap on that atom. One with other bonds can be lower.", "Bare: A level within about 1 eV of an edge of amorphous Si₃N₄ may be that of a carrier which the glass traps by itself, beside the defect.", "With the passivant: No other charge was run, as no form had an orbital at the defect that could take one in that range. This cell can't show a shallow level."], "conventions": "Edges, levels and orbitals count from each functional's own valence edge of amorphous Si₃N₄, where that layer comes nearest to the bare defect. A built-in field makes that edge vary with depth, which moves any energy that changes the charge. A binding energy is what it takes to remove the passivant, and a reaction energy is negative where passivation gives energy off. An energy at an edge or at mid-gap has the Fermi level there in amorphous Si₃N₄, and each defect in its lowest held charge. Atoms keep their numbers in the clean stack, added ones follow those, and z runs across the layers. Each near atom is at its periodic image nearest the defect, so a bond may cross the cell's edge. An IAO charge is an atom's charge in our DFT code's intrinsic atomic orbitals.", "band_edges_eV": {"HSE06": {"amorphous Si₃N₄": {"valence": 0.0, "conduction": 4.44}, "amorphous SiO₂": {"valence": -2.34, "conduction": 5.13}}, "HISS": {"amorphous Si₃N₄": {"valence": 0.0, "conduction": 5.27}, "amorphous SiO₂": {"valence": -2.55, "conduction": 5.99}}, "TASK": {"amorphous Si₃N₄": {"valence": 0.0, "conduction": 4.51}, "amorphous SiO₂": {"valence": -2.29, "conduction": 6.21}}, "r²SCAN": {"amorphous Si₃N₄": {"valence": 0.0, "conduction": 3.55}, "amorphous SiO₂": {"valence": -2.12, "conduction": 4.25}}}, "binding_energy_eV": {"against a free H atom": {"with both in charge 0": {"HSE06": 4.94, "HISS": 5.02, "r²SCAN": 4.83}, "at the valence edge": {"HSE06": 4.77, "HISS": 4.51, "r²SCAN": 4.83}, "at mid-gap": {"HSE06": 4.08, "HISS": 4.28, "r²SCAN": 3.85}, "at the conduction edge": {"HSE06": 1.86, "HISS": 1.65, "r²SCAN": 2.08}}}, "reaction_energy_at_mid-gap_eV": {"exchanging atoms with H₂ molecules": {"HSE06": -1.81, "HISS": -2.02, "r²SCAN": -1.52}}, "effect on the gap of amorphous Si₃N₄": {"bare, it has a deep level in the gap; with the passivant, it is neutral across the gap": ["HSE06", "HISS", "r²SCAN"]}, "lowest_held_charges_as_the_Fermi_level_rises_through_that_gap": {"bare": {"HSE06": ["+1", "0", "−1"], "HISS": ["+1", "0", "−1"], "TASK": ["0", "−1"], "r²SCAN": ["0", "−1"]}, "passivated": {"HSE06": ["0"], "HISS": ["0"], "r²SCAN": ["0"]}}, "charge_transition_levels_eV": {"bare": {"+1/0": {"HSE06": 0.17, "HISS": 0.5, "TASK": -0.73, "r²SCAN": -0.66}, "0/−1": {"HSE06": 1.36, "HISS": 1.91, "TASK": 0.79, "r²SCAN": 0.8}}, "passivated": "No deep level was found."}, "agreement_of_the_functionals": {"spread_of_the_binding_energy_at_mid-gap": "0.43 eV, or 11% of HSE06's binding energy", "all_give_the_reaction_with_the_elements_one_sign": true, "all_give_one_effect_on_the_gap": true}, "bare_at_mid-gap_in_HSE06": [{"charge": "−1", "net_spin_moment_mu_B": 0, "atoms": [{"atom": "N74", "bonds_angstrom": {"Si152": 1.629, "Si150": 1.63}, "bond_angles_degrees": [123.4], "iao_charge": -1.17, "iao_charge_in_the_clean_stack": -1.04}], "largest_move_of_a_host_atom_angstrom": {"within 5 Å": 0.13, "beyond": 0.02}, "localised_orbitals": [{"eV": 0.93, "spin": "both", "filling": 1.0, "share_on_the_near_atoms": 0.91, "largest_shares": {"N74": 0.59, "N55": 0.09}}], "included_correction_for_periodic_images_eV": 0.13}], "passivated_in_HSE06": [{"charge": "0", "net_spin_moment_mu_B": 0, "atoms": [{"atom": "N74", "bonds_angstrom": {"H75": 1.027, "Si152": 1.704, "Si150": 1.712}, "bond_angles_degrees": [109.0, 115.8, 124.8], "iao_charge": -1.04, "iao_charge_in_the_clean_stack": -1.04}, {"atom": "H75", "bonds_angstrom": {"N74": 1.027}, "iao_charge": 0.32, "iao_charge_in_the_clean_stack": 0.32}], "distances_across_the_defect_angstrom": {"N74–H75": 1.03}, "largest_move_of_a_host_atom_angstrom": {"within 5 Å": 0.01, "beyond": 0.0}, "included_correction_for_periodic_images_eV": 0.0, "near_atoms_angstrom": {"N74": [0.32, 0.13, 0.38], "H75": [-0.32, -0.13, -0.38], "Si152": [1.29, 1.44, -0.12], "Si150": [-0.27, -0.1, 1.97], "N56": [-0.66, -0.04, -2.17], "H77": [1.99, -0.71, -1.48], "N21": [-1.68, 0.95, 2.07], "N38": [1.75, 1.26, -1.84], "N31": [-0.95, -1.72, 2.33], "Si117": [0.3, 1.31, -2.77], "N1": [0.69, 2.97, -0.47], "N55": [1.19, 0.13, 2.92], "N84": [2.43, 1.72, 1.08], "N76": [2.72, -1.31, -1.13], "Si129": [2.54, -2.28, 0.2], "N60": [1.18, -3.21, 0.69], "Si172": [0.04, -0.99, -3.5], "Si171": [-2.22, -0.43, -2.86], "Si156": [2.51, 1.21, 2.66]}}], "hydrogen's_vibrations_in_r²SCAN": {"charge": "0", "stretches_with_only_that_bond's_atoms_moving_per_cm": [{"bond": "N74–H75", "length_angstrom": 1.028, "with_H": {"harmonic": 3221, "anharmonic_fundamental": 2988}, "with_D": {"harmonic": 2354, "anharmonic_fundamental": 2230}}], "harmonic_modes_of_its_H_with_all_other_atoms_held_per_cm": [754, 1164, 3121], "their_zero_point_energy_eV": {"H": 0.312, "D": 0.221}}, "higher_forms_with_the_passivant": {"charge 0": {"r²SCAN": [{"eV_higher": 0.46, "net_spin_moment_mu_B": 0, "new_bonds_angstrom": {"N74–Si129": 1.96}, "broken_bonds_angstrom": {"N53–Si129": 3.03}}]}}, "run_times": ["r²SCAN relaxation in our DFT code, 10 runs (263 to 264 atoms): 37 to 428 s each on 16 vCPUs (AMD EPYC).", "search of the defect's forms with the learned potential PET-MAD, 2 runs (263 to 264 atoms): 178 to 311 s each on 16 vCPUs (AMD EPYC, Intel Xeon).", "r²SCAN single point with a search for lower states in our DFT code (264 atoms): 89 s on 16 vCPUs (AMD EPYC).", "r²SCAN rough single points on the proposed forms in our DFT code, 2 runs (263 to 264 atoms): 61 to 67 s each on 16 vCPUs (AMD EPYC).", "r²SCAN single point with a search for lower states in our DFT code, 4 runs (263 to 264 atoms): 11 to 21 s each on one H200.", "HSE06 relaxation in our DFT code, 5 runs (263 to 264 atoms): 13 to 40 s each on one H200.", "HSE06 single point with a search for lower states in our DFT code, 5 runs (263 to 264 atoms): 27 to 38 s each on one H200.", "HISS single point with a search for lower states in our DFT code, 5 runs (263 to 264 atoms): 48 to 62 s each on one H200.", "TASK single point with a search for lower states in our DFT code, 4 runs (263 to 264 atoms): 92 to 135 s each on 16 vCPUs (AMD EPYC).", "relaxations with a learned potential, and not DFT (264 atoms): 6 s on one shared H100.", "HSE06 relaxation in our DFT code (264 atoms): 18 s on one H100.", "r²SCAN displacements of hydrogen in our DFT code (264 atoms): 240 s on 16 vCPUs (AMD EPYC)."]}